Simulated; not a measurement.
{"formula": "La5Sb3", "space_group": "P6_3/mcm", "property": "a calculation that gave no result", "of": {"calculation": "magnetocrystalline anisotropy", "settings": {"functional": "r2SCAN", "self-consistent": false}}, "method": {"name": "magnetocrystalline anisotropy, for the crystal as relaxed in r²SCAN+rVV10", "program": "dft"}, "caution": "The crystal's structure or ground state is in some doubt; see the notes after the results.", "structure": {"cell": {"a": 9.542, "c": 6.631}, "sites": [["La", "4d", "1/3", "2/3", 0], ["La", "6g", 0.2549, 0, 0.25], ["Sb", "6g", 0.6167, 0, 0.25]], "relaxed_in": "r²SCAN+rVV10", "starting_structure": "a calculated one from the Materials Project"}, "ground_state": {"method": "r²SCAN+rVV10", "program": "dft", "energy_above_hull_meV_per_atom": 12, "magnetic_order": "ferromagnetic", "kind_of_order_is_decided_in_this_method": false}, "notes_on_the_results": {"notes": ["The anisotropy is not settled, since the spins' response to spin–orbit coupling could not be solved.", "The remaining notes are on the crystal's structure and ground state.", "Learned potentials relaxed some other structures of this formula and put them higher, and DFT didn't calculate them, so one may still be lower.", "The magnetic order is undecided, since the lowest states are too close to rank with confidence. DFT often gives a metal weak moments that the real one lacks, so this one's may not be real."]}, "run_times": {"this_calculation": ["r²SCAN single point with force-theorem magnetic anisotropy, stopped by an error (16 atoms, 96 k-points, spin-polarised): 86 s on 16 vCPUs (AMD EPYC)."]}}